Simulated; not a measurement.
{"material": "amorphous SiO₂/largely crystalline HfO₂ with an oxide layer of 75% Ba and 25% Po", "family": "dipole layers between amorphous silica and largely crystalline hafnia", "design": {"dopant": "Ba", "codopant": "Po", "share": 25}, "added_cations_1e14_per_cm2": {"Ba": 5.44, "Po": 1.81}, "method": "Learned potentials made this structure. NEP89 quenched the two films, and PET-MAD relaxed them, and then, with every mass set to 25 u, melted the middle of the stack at 5000 K, held it at 3200 K for 4.5 ps, cooled it to 1400 K in 9 ps and then to 100 K, and relaxed it. r²SCAN at 500 eV (PAW, Γ point, dipole correction) then relaxed it for up to 12 steps, towards 0.12 eV/Å. Atoms tagged 0 stayed where the potentials put them, and those tagged 2 moved as one body. The undoped stacks' and crystalline oxides' values were calculated beforehand in the DFT code, with the same PAW files. A threshold shift is the vacuum step of a blank, which is the same stack with a layer of HfO₂, less this stack's.", "check_against_measurements": "This method missed its check: for six elements, differences between mean shifts were 0.32 V off, where 0.25 was allowed and predicting no change gives 0.44. That supports a large change's direction, and not its size. The other quantities are unchecked. No measured shift was compared for Ba. No measured shift was compared for Po.", "limits": "There is no silicon channel, gate metal or fixed charge, and the layer was put at the interface by hand. The potentials have no explicit long-range electrostatics. PET-MAD's energies favour large dipoles more than r²SCAN's do, so it probably exaggerates differences between layers. The slab's free faces can set its gap. The melt's height is fixed by an assumed volume for each oxide, which the added thickness mostly repeats.", "note": "This is one small glass. Its step scatters from glass to glass by 0.6 to 1.2 V, depending on the layer, so only the mean of many is a prediction. A state's shares are as the DFT code divides it among the atoms, and another division would give other shares.", "zero_of_the_shifts": "The blank only adds HfO₂ to HfO₂, which should shift nothing, yet its vacuum step lies 0.26 ± 0.05 V from that of the stack with no layer, for an unknown cause. So the zero of these shifts is unsure by about that much, and those from the blank were mostly more negative than the measured ones.", "threshold_shift_of_all_cells_V": {"mean": -1.208, "standard_error": 0.083, "cells": 128, "mean_from_the_stack_with_no_layer": -0.944}, "r2SCAN": {"vacuum_step_hafnia_less_silica_eV": 0.253, "slab_gap_eV": 3.853, "highest_filled_state_shares": {"O": 0.95, "Si": 0.0, "Hf": 0.05, "Po": 0.0, "Ba": 0.0}, "lowest_empty_state_shares": {"O": 0.49, "Si": 0.01, "Hf": 0.05, "Po": 0.36, "Ba": 0.08}, "threshold_shift_V": -1.619, "largest_force_left_eV_per_angstrom": 0.101, "dopants": {"Ba": {"effective_coordination_number": 5.22, "oxygen_bond_angstrom": 2.719, "share_of_its_oxygens_on_Si": 0.46, "share_of_its_oxygens_on_Hf": 0.61}, "Po": {"effective_coordination_number": 3.81, "oxygen_bond_angstrom": 2.094, "share_of_its_oxygens_on_Si": 0.38, "share_of_its_oxygens_on_Hf": 0.5}}, "Si_O_Si_bridges": 43, "oxygens_on_one_Si": 10, "O_O_bonds": 0}, "structure_from_the_learned_potentials": {"cell_angstrom": [10.5, 10.5, 30.0], "elements": "O O O O O Si Si O Si Si Si Si O O O O O O Si O O O Si O Si Si O Si Si O O O O O O Si O O O O Si O O O O Si Si Si O O O Si Si Si O O O O O O O Si O O O Si O O Si Si O O Hf O O O Hf Hf O O O O Hf O O Hf O O Hf O Hf O O O Hf O O O O O Hf Hf O O O O O O O Hf O O O O O O O Hf Hf Hf Hf O O O O O Hf O O Hf Hf O O Hf Hf O O Hf Hf O Hf Hf O O O O Po O Ba O Ba O Ba Ba O Ba O O O O Ba Po", "tags": "000111011101001011000011101100111010001100010100101011000010011110001111122112112121112111222211122221122222211211121122211122222212112112111221111111111111111111", "positions_angstrom": [[0.65, 7.372, 8.828], [7.923, 1.244, 9.056], [8.606, 9.774, 6.043], [5.976, 2.11, 14.261], [2.976, 0.05, 11.51], [6.531, 7.004, 10.063], [7.054, 9.508, 6.486], [6.875, 8.513, 10.564], [8.221, 2.782, 9.426], [8.686, 7.022, 14.177], [3.577, 5.791, 7.418], [3.638, 9.697, 12.743], [9.646, 9.429, 8.351], [1.666, 3.479, 5.491], [9.483, 8.088, 10.811], [0.365, 2.667, 7.59], [9.284, 0.093, 11.848], [7.766, 3.75, 15.129], [6.63, 6.561, 7.221], [2.725, 1.775, 7.113], [2.504, 6.864, 6.819], [7.392, 6.573, 8.666], [6.285, 4.425, 11.274], [0.955, 1.443, 11.493], [5.975, 0.52, 13.988], [6.426, 0.661, 8.794], [5.652, 0.31, 10.164], [9.485, 8.989, 12.243], [10.016, 9.482, 6.783], [9.395, 3.806, 5.719], [9.516, 2.629, 10.424], [7.049, 5.859, 11.097], [4.827, 8.896, 11.992], [0.58, 0.2, 6.6], [6.655, 0.1, 12.532], [1.262, 1.297, 7.603], [8.175, 3.65, 8.032], [7.003, 2.709, 5.792], [8.303, 8.19, 13.059], [6.237, 4.172, 12.845], [0.353, 3.848, 6.443], [1.536, 0.612, 9.031], [5.041, 6.431, 7.51], [7.075, 3.323, 10.418], [3.737, 4.37, 6.673], [6.345, 3.721, 14.422], [5.783, 1.675, 6.102], [3.136, 2.977, 6.108], [1.66, 0.957, 18.509], [4.432, 2.27, 5.374], [2.947, 8.65, 13.723], [7.929, 3.869, 6.445], [3.757, 5.646, 10.298], [1.653, 0.271, 10.614], [6.676, 9.743, 8.059], [6.801, 7.912, 6.316], [5.627, 1.62, 7.736], [6.175, 0.134, 5.66], [3.31, 2.432, 16.339], [0.434, 5.36, 7.06], [0.163, 8.031, 6.366], [10.389, 8.606, 9.557], [1.003, 9.316, 10.486], [4.896, 6.838, 10.042], [5.137, 4.419, 15.226], [0.928, 6.899, 7.272], [2.892, 5.455, 8.85], [7.207, 5.324, 6.334], [6.056, 9.706, 11.31], [9.853, 1.666, 11.785], [4.772, 4.378, 10.663], [9.612, 2.565, 13.067], [9.826, 3.481, 18.051], [1.504, 0.154, 22.613], [10.248, 8.259, 24.623], [6.662, 6.716, 20.995], [4.842, 5.221, 20.578], [3.251, 1.57, 23.096], [8.262, 4.854, 18.208], [9.562, 7.876, 15.289], [6.752, 0.2, 24.567], [9.939, 9.777, 19.911], [10.249, 6.819, 23.099], [8.534, 7.081, 19.3], [4.745, 1.134, 18.542], [8.522, 0.725, 20.346], [5.0, 7.933, 22.809], [10.34, 1.496, 21.012], [0.043, 7.901, 19.538], [10.224, 7.916, 17.597], [5.0, 9.406, 24.198], [8.511, 5.405, 22.613], [3.25, 0.201, 24.569], [8.497, 7.931, 22.811], [1.395, 0.329, 20.406], [7.117, 9.795, 19.807], [4.715, 8.971, 19.642], [6.746, 8.259, 24.626], [5.0, 2.685, 22.806], [6.752, 5.45, 24.568], [5.001, 4.156, 24.196], [1.366, 4.888, 20.341], [7.555, 6.532, 15.208], [10.253, 5.45, 24.573], [3.251, 5.451, 24.571], [3.251, 8.261, 24.623], [8.512, 0.153, 22.613], [1.503, 5.403, 22.614], [10.253, 0.199, 24.571], [9.858, 3.835, 14.789], [8.645, 1.818, 18.665], [8.501, 2.682, 22.811], [3.252, 4.107, 20.314], [10.336, 6.536, 21.014], [10.068, 5.111, 16.466], [1.5, 7.932, 22.812], [6.577, 4.227, 20.194], [3.262, 7.618, 19.061], [3.249, 6.821, 23.098], [6.748, 6.82, 23.099], [1.501, 9.406, 24.198], [7.065, 7.896, 17.407], [3.26, 1.011, 20.936], [1.864, 8.931, 19.845], [5.005, 0.158, 22.612], [10.252, 3.009, 24.62], [8.501, 9.405, 24.198], [6.749, 3.01, 24.622], [1.503, 2.682, 22.809], [1.503, 4.155, 24.198], [8.288, 5.302, 20.387], [3.253, 3.01, 24.622], [1.266, 4.156, 14.294], [5.116, 0.334, 20.368], [6.75, 1.572, 23.097], [1.192, 3.82, 18.556], [3.164, 7.771, 17.065], [8.504, 4.155, 24.197], [6.558, 7.936, 19.323], [6.689, 1.482, 20.983], [8.731, 6.655, 17.096], [10.252, 1.569, 23.096], [5.002, 5.406, 22.612], [9.888, 4.115, 20.214], [4.985, 6.386, 18.867], [9.478, 5.75, 13.578], [1.213, 8.304, 15.004], [9.989, 2.475, 16.285], [2.316, 4.964, 16.652], [4.319, 0.341, 13.707], [3.278, 3.026, 13.521], [3.357, 6.678, 20.989], [6.156, 3.287, 17.717], [0.274, 5.382, 11.461], [6.518, 10.158, 15.195], [5.322, 7.729, 15.482], [0.348, 8.794, 13.093], [1.554, 6.402, 19.021], [2.692, 5.718, 11.459], [1.106, 10.134, 15.684], [9.057, 10.484, 16.584], [3.155, 0.67, 17.197]]}, "structure_after_r2SCAN": {"cell_angstrom": [10.5, 10.5, 30.0], "elements": "O O O O O Si Si O Si Si Si Si O O O O O O Si O O O Si O Si Si O Si Si O O O O O O Si O O O O Si O O O O Si Si Si O O O Si Si Si O O O O O O O Si O O O Si O O Si Si O O Hf O O O Hf Hf O O O O Hf O O Hf O O Hf O Hf O O O Hf O O O O O Hf Hf O O O O O O O Hf O O O O O O O Hf Hf Hf Hf O O O O O Hf O O Hf Hf O O Hf Hf O O Hf Hf O Hf Hf O O O O Po O Ba O Ba O Ba Ba O Ba O O O O Ba Po", "tags": "000111011101001011000011101100111010001100010100101011000010011110001111122112112121112111222211122221122222211211121122211122222212112112111221111111111111111111", "positions_angstrom": [[0.65, 7.372, 8.828], [7.923, 1.244, 9.056], [8.606, 9.774, 6.043], [5.588, 2.172, 14.072], [2.895, 0.125, 11.517], [6.491, 7.034, 10.042], [7.054, 9.508, 6.486], [6.767, 8.564, 10.505], [8.204, 2.789, 9.415], [8.336, 6.983, 13.853], [3.577, 5.791, 7.418], [3.456, 9.631, 12.707], [9.646, 9.429, 8.351], [1.666, 3.479, 5.491], [9.382, 8.062, 10.709], [0.365, 2.667, 7.59], [9.047, 0.08, 11.586], [7.469, 3.696, 15.016], [6.63, 6.561, 7.221], [2.725, 1.775, 7.113], [2.504, 6.864, 6.819], [7.392, 6.573, 8.666], [6.231, 4.44, 11.192], [0.796, 1.373, 11.508], [5.764, 0.574, 13.94], [6.426, 0.661, 8.794], [5.566, 0.333, 10.113], [9.258, 9.009, 12.108], [10.016, 9.482, 6.783], [9.395, 3.806, 5.719], [9.52, 2.66, 10.358], [6.99, 5.879, 11.058], [4.672, 8.883, 11.926], [0.58, 0.2, 6.6], [6.44, 0.142, 12.492], [1.262, 1.297, 7.603], [8.175, 3.65, 8.032], [7.003, 2.709, 5.792], [7.997, 8.224, 12.81], [6.041, 4.232, 12.745], [0.353, 3.848, 6.443], [1.536, 0.612, 9.031], [5.041, 6.431, 7.51], [7.07, 3.312, 10.418], [3.737, 4.37, 6.673], [6.046, 3.758, 14.304], [5.783, 1.675, 6.102], [3.136, 2.977, 6.108], [1.228, 1.188, 18.05], [4.432, 2.27, 5.374], [2.65, 8.563, 13.555], [7.929, 3.869, 6.445], [3.764, 5.658, 10.271], [1.564, 0.258, 10.617], [6.676, 9.743, 8.059], [6.801, 7.912, 6.316], [5.627, 1.62, 7.736], [6.175, 0.134, 5.66], [2.723, 2.448, 15.786], [0.434, 5.36, 7.06], [0.163, 8.031, 6.366], [10.363, 8.587, 9.544], [0.981, 9.28, 10.471], [4.858, 6.88, 10.006], [4.835, 4.465, 15.089], [0.928, 6.899, 7.272], [2.892, 5.455, 8.85], [7.207, 5.324, 6.334], [5.905, 9.719, 11.271], [9.676, 1.616, 11.689], [4.783, 4.373, 10.454], [9.284, 2.421, 12.983], [9.552, 3.702, 17.698], [1.11, 0.435, 22.146], [9.854, 8.54, 24.156], [6.284, 7.018, 20.515], [4.509, 5.51, 20.12], [2.857, 1.852, 22.63], [7.956, 5.077, 17.844], [9.24, 7.768, 14.966], [6.358, 0.482, 24.101], [9.551, 10.029, 19.442], [9.855, 7.1, 22.633], [8.204, 7.363, 18.842], [4.301, 1.386, 18.103], [8.129, 0.959, 19.926], [4.605, 8.215, 22.343], [9.947, 1.755, 20.545], [-0.306, 8.166, 19.095], [9.957, 8.161, 17.138], [4.606, 9.688, 23.731], [8.117, 5.686, 22.147], [2.856, 0.482, 24.103], [8.103, 8.212, 22.345], [1.004, 0.593, 19.959], [6.734, 10.05, 19.325], [4.332, 9.231, 19.106], [6.352, 8.541, 24.159], [4.606, 2.966, 22.339], [6.358, 5.731, 24.102], [4.606, 4.438, 23.73], [1.042, 5.162, 19.945], [7.174, 6.505, 14.857], [9.859, 5.731, 24.106], [2.856, 5.733, 24.104], [2.857, 8.542, 24.157], [8.117, 0.435, 22.147], [1.108, 5.685, 22.147], [9.858, 0.48, 24.104], [9.558, 3.892, 14.496], [8.267, 2.077, 18.258], [8.107, 2.963, 22.344], [2.939, 4.386, 19.886], [9.952, 6.817, 20.565], [9.787, 5.223, 16.13], [1.106, 8.213, 22.346], [6.244, 4.523, 19.825], [2.873, 7.854, 18.624], [2.855, 7.102, 22.632], [6.354, 7.102, 22.633], [1.106, 9.688, 23.732], [6.736, 8.053, 16.958], [2.862, 1.27, 20.474], [1.503, 9.198, 19.377], [4.611, 0.439, 22.146], [9.858, 3.291, 24.154], [8.107, 9.686, 23.732], [6.354, 3.292, 24.156], [1.109, 2.963, 22.343], [1.109, 4.437, 23.732], [7.973, 5.593, 19.956], [2.858, 3.291, 24.156], [0.913, 4.248, 13.8], [4.709, 0.578, 19.907], [6.355, 1.853, 22.631], [0.914, 4.015, 18.221], [2.652, 7.996, 16.571], [8.11, 4.437, 23.731], [6.188, 8.201, 18.846], [6.282, 1.741, 20.492], [8.402, 6.826, 16.702], [9.858, 1.85, 22.63], [4.607, 5.688, 22.145], [9.568, 4.393, 19.825], [4.588, 6.656, 18.371], [9.067, 5.692, 13.232], [0.943, 8.358, 14.989], [9.86, 2.616, 15.997], [2.105, 4.963, 16.285], [4.141, 0.163, 13.782], [2.97, 2.924, 13.242], [2.971, 6.96, 20.512], [5.957, 3.348, 17.505], [0.307, 5.458, 11.436], [6.42, 10.331, 15.157], [5.006, 7.776, 15.158], [0.06, 8.907, 13.013], [1.183, 6.638, 18.58], [2.771, 5.702, 11.488], [0.881, 10.256, 15.458], [8.805, 10.699, 16.296], [2.721, 0.782, 16.792]]}, "run_times": ["melt and quench of 2 cells with the learned potential PET-MAD, 64 runs (162 atoms): 1,970 to 12,846 s each on 4 vCPUs (AMD EPYC, Intel Xeon).", "r²SCAN relaxation, 128 runs (162 atoms): 371 to 2,532 s each on 16 vCPUs (AMD EPYC, Intel Xeon).", "HSE06 single point, 4 runs (162 atoms): 584 to 1,464 s each on 16 vCPUs (AMD EPYC, Intel Xeon)."]}